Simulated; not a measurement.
{"material": "amorphous SiO₂/largely crystalline HfO₂ with an oxide layer of 75% Sn and 25% Mg", "family": "dipole layers between amorphous silica and largely crystalline hafnia", "design": {"dopant": "Sn", "codopant": "Mg", "share": 25}, "added_cations_1e14_per_cm2": {"Mg": 1.81, "Sn": 5.44}, "method": "Learned potentials made this structure. NEP89 quenched the two films, and PET-MAD relaxed them, and then, with every mass set to 25 u, melted the middle of the stack at 5000 K, held it at 3200 K for 4.5 ps, cooled it to 1400 K in 9 ps and then to 100 K, and relaxed it. r²SCAN at 500 eV (PAW, Γ point, dipole correction) then relaxed it for up to 12 steps, towards 0.12 eV/Å. Atoms tagged 0 stayed where the potentials put them, and those tagged 2 moved as one body. The undoped stacks' and crystalline oxides' values were calculated beforehand in the DFT code, with the same PAW files. A threshold shift is the vacuum step of a blank, which is the same stack with a layer of HfO₂, less this stack's.", "check_against_measurements": "This method missed its check: for six elements, differences between mean shifts were 0.32 V off, where 0.25 was allowed and predicting no change gives 0.44. That supports a large change's direction, and not its size. The other quantities are unchecked. No measured shift was compared for Sn.", "limits": "There is no silicon channel, gate metal or fixed charge, and the layer was put at the interface by hand. The potentials have no explicit long-range electrostatics. PET-MAD's energies favour large dipoles more than r²SCAN's do, so it probably exaggerates differences between layers. The slab's free faces can set its gap. The melt's height is fixed by an assumed volume for each oxide, which the added thickness mostly repeats.", "note": "This is one small glass. Its step scatters from glass to glass by 0.6 to 1.2 V, depending on the layer, so only the mean of many is a prediction. A state's shares are as the DFT code divides it among the atoms, and another division would give other shares.", "zero_of_the_shifts": "The blank only adds HfO₂ to HfO₂, which should shift nothing, yet its vacuum step lies 0.26 ± 0.05 V from that of the stack with no layer, for an unknown cause. So the zero of these shifts is unsure by about that much, and those from the blank were mostly more negative than the measured ones. This layer's mean shift is negative from the blank and positive from the stack with no layer, so the calculation doesn't show which way it moves a threshold.", "threshold_shift_of_all_cells_V": {"mean": -0.098, "standard_error": 0.077, "cells": 116, "mean_from_the_stack_with_no_layer": 0.179}, "r2SCAN": {"vacuum_step_hafnia_less_silica_eV": -1.142, "slab_gap_eV": 2.731, "highest_filled_state_shares": {"O": 0.95, "Si": 0.01, "Hf": 0.03, "Mg": 0.0, "Sn": 0.02}, "lowest_empty_state_shares": {"O": 0.58, "Si": 0.03, "Hf": 0.03, "Mg": 0.02, "Sn": 0.34}, "threshold_shift_V": -0.286, "largest_force_left_eV_per_angstrom": 0.117, "dopants": {"Mg": {"effective_coordination_number": 4.61, "oxygen_bond_angstrom": 2.036, "share_of_its_oxygens_on_Si": 0.4, "share_of_its_oxygens_on_Hf": 0.3}, "Sn": {"effective_coordination_number": 4.93, "oxygen_bond_angstrom": 2.025, "share_of_its_oxygens_on_Si": 0.39, "share_of_its_oxygens_on_Hf": 0.39}}, "Si_O_Si_bridges": 43, "oxygens_on_one_Si": 10, "O_O_bonds": 0}, "structure_from_the_learned_potentials": {"cell_angstrom": [10.5, 10.5, 29.0], "elements": "O Si Si Si O O O Si O O O Si Si O Si O Si Si Si O Si O O Si O O O Si Si O O O O O Si O O Si O O Si O O O O Si O O Si O O O O Si O Si O O O Si Si O O Si O O O O O O O O O O O O O O O Hf O O O Hf O O O Hf O O Hf O Hf O O O O Hf O O O Hf O O Hf O O Hf Hf Hf O O O Hf O Hf O O O O O Hf Hf Hf Hf O O O Hf Hf O O Hf O O O Hf Hf Hf O Hf O O O O O O Mg Sn Sn Sn Mg O O Sn O O Sn Sn O O O O O O O", "tags": "0011110000011011100100011010011000111010011111001101010011111000110111101221211111121212122121112112222112212112212122121212211112221222112122211111111111111111111111", "positions_angstrom": [[3.377, 3.662, 5.888], [4.443, 4.417, 6.871], [7.15, 6.559, 9.03], [3.273, 8.854, 14.829], [8.808, 4.82, 16.265], [5.128, 2.553, 13.13], [4.053, 10.207, 8.336], [3.452, 9.07, 7.333], [10.32, 10.194, 5.701], [0.429, 7.787, 6.984], [9.6, 4.135, 7.199], [2.924, 10.232, 12.132], [4.703, 0.34, 9.693], [0.727, 4.237, 5.244], [8.828, 0.459, 14.985], [4.284, 1.877, 9.778], [0.918, 7.822, 11.425], [1.226, 7.245, 8.333], [0.24, 4.218, 8.318], [2.01, 9.316, 15.797], [5.361, 7.169, 6.816], [0.87, 9.965, 8.156], [9.397, 2.346, 5.21], [8.395, 8.17, 11.187], [0.777, 1.195, 9.988], [4.699, 8.564, 6.429], [8.197, 1.918, 10.817], [9.644, 3.925, 5.612], [10.428, 0.563, 8.831], [1.797, 9.134, 11.76], [9.024, 10.444, 9.365], [4.219, 6.012, 6.749], [7.773, 5.666, 7.843], [6.551, 6.678, 5.824], [1.354, 2.163, 11.139], [4.419, 4.155, 11.153], [9.902, 3.771, 9.632], [0.819, 9.331, 6.656], [8.48, 0.87, 16.48], [2.749, 7.837, 8.171], [1.814, 3.294, 6.09], [8.241, 7.582, 9.69], [2.279, 1.241, 12.08], [9.993, 1.538, 14.555], [6.04, 5.095, 12.892], [4.666, 4.07, 12.776], [6.019, 4.172, 6.479], [0.948, 5.666, 8.429], [7.795, 0.4, 10.327], [6.338, 0.342, 9.627], [9.992, 1.498, 7.578], [9.851, 8.223, 11.91], [1.41, 1.772, 5.68], [3.759, 3.382, 9.883], [2.364, 9.515, 6.205], [7.235, 5.285, 6.334], [3.452, 9.969, 13.628], [2.186, 3.323, 10.354], [0.746, 7.731, 9.811], [9.216, 3.201, 10.999], [7.167, 5.482, 11.785], [4.112, 3.984, 8.396], [5.928, 7.349, 8.344], [10.37, 1.303, 5.996], [6.615, 5.663, 10.273], [7.719, 3.416, 14.387], [1.483, 3.366, 7.688], [7.742, 9.636, 11.397], [4.129, 10.113, 11.027], [8.392, 4.41, 11.721], [3.511, 4.658, 13.771], [8.346, 4.826, 5.217], [0.074, 7.073, 14.746], [3.457, 5.416, 21.972], [10.456, 0.165, 21.969], [8.782, 1.593, 20.141], [6.956, 7.944, 21.782], [5.205, 4.107, 19.96], [1.318, 6.474, 12.169], [3.478, 8.315, 19.678], [5.31, 6.833, 20.14], [1.622, 9.378, 19.902], [3.414, 9.689, 18.175], [10.457, 3.942, 23.358], [8.681, 9.342, 19.631], [8.705, 2.648, 23.729], [8.709, 4.066, 19.861], [1.706, 1.279, 22.252], [1.728, 1.568, 20.149], [5.205, 7.901, 23.738], [3.457, 3.941, 23.355], [5.271, 9.369, 19.822], [5.208, 1.278, 22.252], [3.527, 6.891, 18.294], [1.821, 4.113, 19.801], [0.049, 7.065, 17.803], [3.455, 2.69, 21.768], [8.792, 0.493, 18.385], [5.109, 1.576, 20.05], [1.71, 5.089, 23.789], [3.456, 0.163, 21.966], [8.706, 6.534, 22.269], [1.706, 2.648, 23.723], [0.04, 9.628, 17.828], [1.833, 5.56, 18.215], [8.707, 10.345, 23.786], [10.457, 5.418, 21.976], [6.928, 8.27, 19.642], [10.455, 9.198, 23.365], [1.756, 0.366, 18.497], [5.484, 3.636, 15.651], [5.206, 2.647, 23.724], [10.449, 2.694, 21.771], [8.741, 5.432, 18.374], [5.207, 5.088, 23.788], [10.473, 8.163, 19.616], [10.447, 7.945, 21.783], [8.704, 7.902, 23.744], [0.571, 4.3, 14.008], [6.955, 2.692, 21.769], [3.608, 4.367, 17.969], [8.706, 1.281, 22.255], [6.926, 2.94, 19.692], [5.208, 6.53, 22.266], [6.958, 3.94, 23.357], [5.325, 6.039, 16.381], [7.025, 6.904, 18.085], [7.431, 6.999, 15.078], [5.121, 0.427, 18.117], [3.456, 9.197, 23.361], [6.958, 5.417, 21.974], [1.708, 10.344, 23.783], [0.036, 3.039, 19.688], [5.205, 10.343, 23.784], [1.704, 7.902, 23.736], [8.708, 5.09, 23.79], [5.218, 5.568, 18.535], [3.496, 2.958, 19.633], [6.956, 9.196, 23.364], [3.301, 1.668, 18.095], [1.706, 6.531, 22.266], [6.957, 0.163, 21.969], [3.454, 7.941, 21.781], [8.818, 6.784, 20.018], [7.461, 0.59, 14.107], [5.272, 0.968, 16.235], [6.963, 1.445, 18.396], [8.929, 7.694, 13.911], [9.646, 3.45, 14.92], [0.3, 8.412, 16.192], [1.708, 5.93, 14.115], [3.805, 4.649, 15.867], [2.055, 5.521, 16.158], [9.356, 9.388, 14.96], [6.184, 7.932, 16.362], [3.018, 7.411, 14.206], [0.013, 2.742, 11.866], [6.919, 4.995, 15.488], [6.105, 1.924, 14.755], [0.03, 4.494, 18.189], [7.739, 7.005, 12.217], [4.671, 8.884, 15.637], [0.038, 1.638, 18.22], [1.576, 6.814, 20.02], [6.656, 9.369, 17.688], [6.936, 4.391, 18.123]]}, "structure_after_r2SCAN": {"cell_angstrom": [10.5, 10.5, 29.0], "elements": "O Si Si Si O O O Si O O O Si Si O Si O Si Si Si O Si O O Si O O O Si Si O O O O O Si O O Si O O Si O O O O Si O O Si O O O O Si O Si O O O Si Si O O Si O O O O O O O O O O O O O O O Hf O O O Hf O O O Hf O O Hf O Hf O O O O Hf O O O Hf O O Hf O O Hf Hf Hf O O O Hf O Hf O O O O O Hf Hf Hf Hf O O O Hf Hf O O Hf O O O Hf Hf Hf O Hf O O O O O O Mg Sn Sn Sn Mg O O Sn O O Sn Sn O O O O O O O", "tags": "0011110000011011100100011010011000111010011111001101010011111000110111101221211111121212122121112112222112212112212122121212211112221222112122211111111111111111111111", "positions_angstrom": [[3.377, 3.662, 5.888], [4.443, 4.417, 6.871], [7.18, 6.591, 9.015], [3.741, 8.841, 14.609], [9.425, 4.852, 16.14], [5.443, 2.541, 13.009], [4.053, 10.207, 8.336], [3.452, 9.07, 7.333], [10.32, 10.194, 5.701], [0.429, 7.787, 6.984], [9.6, 4.135, 7.199], [3.014, 10.276, 12.071], [4.749, 0.346, 9.653], [0.727, 4.237, 5.244], [9.306, 0.547, 14.812], [4.314, 1.872, 9.74], [1.025, 7.87, 11.381], [1.226, 7.245, 8.333], [0.24, 4.218, 8.318], [2.598, 9.204, 15.742], [5.361, 7.169, 6.816], [0.87, 9.965, 8.156], [9.397, 2.346, 5.21], [8.468, 8.188, 11.162], [0.786, 1.21, 9.981], [4.699, 8.564, 6.429], [8.226, 1.918, 10.815], [9.644, 3.925, 5.612], [10.428, 0.563, 8.831], [1.846, 9.208, 11.743], [9.039, 10.436, 9.362], [4.219, 6.012, 6.749], [7.773, 5.666, 7.843], [6.551, 6.678, 5.824], [1.396, 2.177, 11.12], [4.522, 4.124, 11.112], [9.935, 3.726, 9.617], [0.819, 9.331, 6.656], [8.981, 1.017, 16.301], [2.749, 7.837, 8.171], [1.814, 3.294, 6.09], [8.276, 7.63, 9.652], [2.365, 1.277, 12.033], [10.53, 1.566, 14.412], [6.204, 5.093, 12.824], [4.906, 4.046, 12.7], [6.019, 4.172, 6.479], [0.948, 5.666, 8.429], [7.822, 0.4, 10.328], [6.381, 0.34, 9.602], [9.992, 1.498, 7.578], [9.946, 8.238, 11.876], [1.41, 1.772, 5.68], [3.8, 3.377, 9.875], [2.364, 9.515, 6.205], [7.235, 5.285, 6.334], [3.642, 10.058, 13.521], [2.229, 3.341, 10.349], [0.761, 7.772, 9.789], [9.26, 3.186, 10.988], [7.297, 5.516, 11.739], [4.112, 3.984, 8.396], [5.928, 7.349, 8.344], [10.37, 1.303, 5.996], [6.692, 5.68, 10.252], [8.182, 3.492, 14.321], [1.483, 3.366, 7.688], [7.8, 9.642, 11.397], [4.193, 10.096, 10.966], [8.514, 4.446, 11.675], [3.79, 4.623, 13.725], [8.346, 4.826, 5.217], [0.533, 7.178, 14.633], [4.07, 5.707, 21.769], [11.069, 0.456, 21.766], [9.413, 1.867, 19.928], [7.568, 8.235, 21.579], [5.828, 4.354, 19.772], [1.516, 6.537, 12.08], [4.066, 8.571, 19.483], [5.898, 7.105, 19.947], [2.206, 9.648, 19.7], [4.006, 9.904, 17.965], [11.07, 4.233, 23.155], [9.241, 9.59, 19.372], [9.318, 2.94, 23.526], [9.257, 4.321, 19.626], [2.319, 1.57, 22.048], [2.334, 1.825, 19.931], [5.818, 8.192, 23.534], [4.07, 4.232, 23.151], [5.862, 9.64, 19.66], [5.821, 1.569, 22.049], [4.127, 7.127, 18.115], [2.428, 4.364, 19.648], [0.506, 7.29, 17.646], [4.068, 2.981, 21.565], [9.443, 0.749, 18.187], [5.713, 1.841, 19.86], [2.323, 5.38, 23.585], [4.069, 0.454, 21.763], [9.319, 6.825, 22.066], [2.318, 2.939, 23.519], [0.638, 9.866, 17.615], [2.429, 5.787, 18.065], [9.32, 10.636, 23.582], [11.07, 5.709, 21.773], [7.492, 8.502, 19.426], [11.068, 9.489, 23.161], [2.36, 0.604, 18.281], [5.928, 3.697, 15.518], [5.819, 2.938, 23.521], [11.062, 2.985, 21.568], [9.352, 5.683, 18.183], [5.82, 5.379, 23.584], [11.048, 8.426, 19.434], [11.06, 8.236, 21.58], [9.317, 8.193, 23.541], [1.016, 4.353, 13.836], [7.568, 2.983, 21.566], [4.172, 4.587, 17.82], [9.319, 1.573, 22.051], [7.513, 3.149, 19.479], [5.822, 6.821, 22.062], [7.571, 4.232, 23.154], [5.807, 6.147, 16.244], [7.602, 7.063, 17.917], [7.958, 6.971, 15.032], [5.708, 0.623, 17.93], [4.069, 9.488, 23.158], [7.571, 5.708, 21.771], [2.32, 10.635, 23.58], [0.637, 3.293, 19.492], [5.818, 10.635, 23.58], [2.317, 8.193, 23.533], [9.321, 5.381, 23.586], [5.774, 5.802, 18.378], [4.092, 3.189, 19.44], [7.57, 9.487, 23.16], [3.917, 1.892, 17.894], [2.32, 6.822, 22.063], [7.57, 0.455, 21.766], [4.067, 8.233, 21.577], [9.416, 7.044, 19.841], [7.962, 0.704, 13.917], [5.826, 1.002, 16.024], [7.562, 1.604, 18.24], [9.347, 7.707, 13.832], [10.137, 3.47, 14.771], [0.778, 8.557, 16.019], [2.112, 5.994, 13.988], [4.287, 4.768, 15.724], [2.554, 5.693, 16.028], [9.79, 9.462, 14.847], [6.657, 8.012, 16.145], [3.473, 7.431, 13.911], [0.054, 2.739, 11.868], [7.446, 4.968, 15.617], [6.575, 2.022, 14.558], [0.638, 4.759, 18.059], [7.859, 7.018, 12.174], [5.253, 8.901, 15.174], [0.659, 1.91, 17.985], [2.167, 7.094, 19.807], [7.06, 9.447, 17.458], [7.479, 4.562, 17.807]]}, "run_times": ["melt and quench of 2 cells with the learned potential PET-MAD, 64 runs (166 atoms): 2,126 to 6,181 s each on 4 vCPUs (AMD EPYC, Intel Xeon).", "r²SCAN relaxation, 127 runs (166 atoms): 137 to 1,280 s each on 16 vCPUs (AMD EPYC, Intel Xeon).", "HSE06 single point, 4 runs (166 atoms): 487 to 764 s each on 16 vCPUs (AMD EPYC, Intel Xeon)."]}